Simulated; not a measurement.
{"formula": "Cs2Au2SnS4", "space_group": "Fddd", "property": "relaxed structure and formation energy", "method": {"name": "r²SCAN+rVV10", "program": "our DFT code", "known_error": "On compounds with a large volume per atom in our tests, it missed measured formation enthalpies by 0.06 eV per atom and volumes by 1.7% on average. Its competing phases and elements may have used one too. Put on one zero, their energies agreed within 0.13 meV per atom in nine of ten, but about one magnetic run in fifty ended in another state."}, "notes": ["A learned potential took the relaxation's first steps, and DFT finished it. No distortion of lower symmetry was looked for, except any that an order of spins or orbitals brings, so the crystal may be unstable against one.", "The values with spin–orbit coupling rest on a further run, with no atom moved. All the others leave it out. In our tests on six compounds, our DFT code and VASP differed by 0.01 eV per atom on average in the coupling's effect on the formation energy.", "The hull is built from a list of measured and predicted phases of these elements, in the same method. Most of those were relaxed by a learned potential and then loosely by DFT, which in a few left the potential's cell as it was.", "In our tests the cohesive energies of 22 transition metals missed by 0.4 eV per atom on average, and a compound carries its elements' errors in proportion.", "The formation energy is relative to bcc Cs, fcc Au, grey Sn and orthorhombic S₈.", "Our list of phases has no other structure of this formula, so none was compared.", "The gap in r²SCAN+rVV10 is typically 20 to 30% too narrow, by our tests.", "With spin–orbit coupling a gap in r²SCAN+rVV10 is usually too narrow, so it needn't be nearer the real one than the gap without."], "values": {"formation_energy_eV_per_atom": -0.838, "energy_above_hull_meV_per_atom": 0, "cohesive_energy_eV_per_atom": 3.61, "band_gap_eV": 2.33, "gap_is_direct": false, "least_direct_gap_eV": 2.46, "density_g_per_cm3": 5.66, "volume_Å3_per_atom": 29.56, "magnetic_order": "none", "formation_energy_with_spin_orbit_eV_per_atom": -0.828, "band_gap_with_spin_orbit_eV": 2.18, "least_direct_gap_with_spin_orbit_eV": 2.26, "dimensions_of_bonding": 3, "is_polar": false, "nearest_neighbours_Å": {"Au–S": 2.31, "Sn–S": 2.43, "Cs–S": 3.52}, "neighbours": {"Cs": "8 S at 3.52 to 3.92 Å and 2 Au at 3.87 Å", "Au": "2 S at 2.31 Å (174° apart)", "Sn": "4 S at 2.43 Å [SnS₄ tetrahedron, angles 106 to 116°]", "S": "1 Au at 2.31 Å, 1 Sn at 2.43 Å (Au–S–Sn 93°) and 4 Cs at 3.52 to 3.92 Å"}, "shortest_distances_of_other_pairs_Å": {"Au–Au": 3.15, "Au–Sn": 3.45}, "lowest_mixture_of_other_formulas": [{"formula": "CsAu3S2", "space_group": "P-3m1", "share_of_atoms": 0.333, "formation_energy_eV_per_atom": -0.515, "structure_is_from": "the Materials Project"}, {"formula": "Cs2SnS3", "space_group": "C2/m", "share_of_atoms": 0.333, "formation_energy_eV_per_atom": -1.16, "structure_is_by_analogy": true}, {"formula": "CsAuSnS3", "space_group": "C2/m", "share_of_atoms": 0.333, "formation_energy_eV_per_atom": -0.736, "structure_is_from": "Alexandria"}], "energy_above_that_mixture_meV_per_atom": -35}, "measured": ["Measured at an unlisted temperature: a = 6.143 Å, b = 14.296 Å and c = 24.578 Å (Löken and Tremel, Zeitschrift für anorganische und allgemeine Chemie, 1998; COD 1510384). The relaxed volume is 1.4% smaller. In the measured cell, the relaxed fractional coordinates put every atom within 0.04 Å of its measured place.", "Measured: volume 29.98 Å³/atom (diffraction)."], "structure": {"origin_choice": 2, "cell": {"a": 6.146, "b": 14.191, "c": 24.404}, "sites": [["Cs", "16g", 0.125, 0.125, 0.3075], ["Au", "16g", 0.125, 0.125, 0.5605], ["Sn", "8a", 0.125, 0.125, 0.125], ["S", "32h", 0.0851, 0.2719, 0.4344]], "relaxed_in": "r²SCAN+rVV10", "before_relaxation": {"source": "a measured one from the Crystallography Open Database", "space_group": "Fddd", "origin_choice": 2, "cell": {"a": 6.143, "b": 14.296, "c": 24.578}, "sites": [["Cs", "16g", 0.125, 0.125, 0.3072], ["Au", "16g", 0.125, 0.125, 0.5613], ["Sn", "8a", 0.125, 0.125, 0.125], ["S", "32h", 0.0841, 0.2735, 0.4336]]}}, "notes_on_the_results": {"notes": ["The relaxed crystal is itself among the listed phases, one from the Materials Project, and the Materials Project or the COD lists a sample in its space group.", "No moments survive from a start with parallel spins.", "The band gap is indirect, from the zone-boundary point k = (0.5, 0.5, 0.5) to Γ. The least direct gap lies at Γ. Here k is in the reciprocal axes of the conventional cell."]}, "run_times": {"relaxation_and_ground_state": ["Our DFT code, r²SCAN+rVV10 single point, 2 runs (18 atoms): 13 s (15 k-points) and 26 s (20 k-points, spin-polarised) on 4 vCPUs (AMD EPYC).", "Our DFT code, r²SCAN+rVV10 single point (18 atoms, 80 k-points): 11 s on 16 vCPUs (AMD EPYC).", "Our DFT code, r²SCAN+rVV10 relaxation (18 atoms, 20 k-points, 7 steps): 15 s on 16 vCPUs (AMD EPYC).", "Our DFT code, r²SCAN+rVV10 single point with band energies, 3 runs (18 atoms, 20 k-points): from 9 s (bands at 27 k-points) to 13 s (bands at 45 k-points) on 16 vCPUs (AMD EPYC), summing to 31 s.", "Our DFT code, r²SCAN+rVV10+SOC single point with band energies, 2 runs (18 atoms, 15 k-points): 16 s (bands at 10 k-points) and 23 s (with a search for the band edges over many further k-points) on 16 vCPUs (AMD EPYC).", "Together these used 28 vCPU-minutes."]}}